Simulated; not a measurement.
{"formula": "CuCrO2", "space_group": "R-3m", "property": "the optical frequencies, with the atoms that move in each", "method": {"name": "lattice dynamics at Γ, starting from the crystal as relaxed in HSE06", "program": "our DFT code", "run_in": "HSE06", "as_run": ["Our DFT code calculated the vibrations at Γ by perturbation theory in HSE06, for the relaxed crystal, in its magnetic order and averaged over that order's domains. The force constants come from a coarser k-mesh than usual, on which soft polar vibrations come out too soft."], "in_general": "The harmonic frequencies at the zone centre of the primitive cell are calculated in the ground state's own method and magnetic order, for a metal or an insulator. They leave out the longitudinal shift, anharmonicity and the rest of the zone, so they can't show that a crystal is stable. Against 15 or more crystals' measurements, r²SCAN's and HSE06's highest frequency was typically 2 or 3% off, more if soft. Our DFT code gives the force constants, or VASP the forces on displaced atoms, from which our own scripts take them. The scripts impose the crystal's symmetry and the acoustic sum rule, and find the modes."}, "notes": ["Our DFT code calculated the vibrations at Γ by perturbation theory in HSE06, for the relaxed crystal, in its magnetic order and averaged over that order's domains. The force constants come from a coarser k-mesh than usual, on which soft polar vibrations come out too soft."], "structure": {"cell": {"a": 2.98, "c": 17.057}, "sites": [["Cu", "3a", 0, 0, 0], ["Cr", "3b", 0, 0, 0.5], ["O", "6c", 0, 0, 0.1082]], "relaxed_in": "HSE06", "starting_structure": "a measured one from the Crystallography Open Database"}, "values": {"lowest_optical_vibration_at_Γ_in_cm⁻¹": 141, "highest_vibration_at_Γ_without_the_longitudinal_shift_in_cm⁻¹": 714}, "notes_on_the_results": {"notes": ["Optical vibrations at Γ in cm⁻¹, each with the element that has the largest share of its kinetic energy: 141 (×2, 56% Cu), 379 (52% Cr), 459 (×2, 100% O), 499 (×2, 67% O), 692 (78% O), 714 (100% O). In a polar crystal these are the transverse frequencies.", "Each element's frequency in cm⁻¹, if one of its atoms moved in every primitive cell, all in step, with the other atoms held, as a root mean square over sites and directions: Cu 213, Cr 322 and O 524. That leaves out the forces between an atom and its own copies, the nearest 3.0 Å away, so an atom that moved alone could be far faster. The root mean square of all the frequencies at Γ, with the three acoustic ones as zero, is 418 cm⁻¹."]}, "run_times": {"this_calculation": ["Our DFT code, HSE06 DFPT Γ-point phonons with their ground state (16 atoms, 24 k-points, spin-polarised): 37 min on 16 vCPUs (AMD EPYC)."]}}